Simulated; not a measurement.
{"material": "Ag(111) on NbSi₂(0001) (C40 structure)", "family": "metal films on silicides and a germanide", "design": {"metal": "Ag(111)", "substrate": "NbSi2(0001)"}, "interface": "Ag(111) on NbSi₂(0001) (C40 structure)", "metal_structure": "fcc", "model": "A clean film on a clean face, at 0 K. It is strained to a common cell with at least six of its atoms to a layer, and never to a smaller one or a multiple of that, even where the two lattices match, so it usually meets the face at many different sites. The work of adhesion is the work to part them, or twice the metal's surface energy if that is less. The contact angle follows from it by the Young–Dupré equation.", "method": "r²SCAN+rVV10 with PAW at 450 eV, in the DFT code. The learned potential PET-MAD searched for the face's reconstruction and the film's placing, and DFT relaxed the lowest that it found, with the ceramic's lower half held and the film's outer layers rigid. There is no dipole correction. Each material's crystal and surface energy, and an insulator's band edges, were calculated once beforehand, and aren't among this design's timed runs.", "check_against_measurements": {"summary": "No measurement of wetting was found for these crystals, so the values are unchecked. On insulating oxides and halides, the same method's changes were 0.73 J/m² off, against 0.84 for predicting none.", "properties": {}}, "work_of_adhesion_J_per_m2": 2.26, "work_to_part_J_per_m2": 2.26, "work_to_part_before_sides_relax_J_per_m2": 2.36, "work_to_part_by_PET_MAD_J_per_m2": 1.94, "given_back_as_sides_relax_J_per_m2": {"film": 0.05, "ceramic": 0.04}, "contact_angle_degrees": 34, "metal_surface_energy_J_per_m2": 1.24, "ceramic_surface_energy_mean_of_both_faces_J_per_m2": 2.64, "first_layer_above_highest_ceramic_atom_angstrom": 2.29, "first_layer_to_nearest_ceramic_atom": {"Ag–Nb": {"least_angstrom": 2.88, "mean_angstrom": 2.98, "film_atoms": 17, "film_atoms_near_the_least": 16, "near_means_within_angstrom": 0.35}, "Ag–Si": {"least_angstrom": 2.58, "mean_angstrom": 2.73, "film_atoms": 17, "film_atoms_near_the_least": 17, "near_means_within_angstrom": 0.35}}, "in_the_top_angstrom_of_a_cell_of_the_bare_face": "2 Si and 1 Nb", "area_angstrom2": 118.9, "film_principal_strains": [0.0441, -0.0686], "angle_as_laid_between_film_shortest_in_plane_bond_and_face_shortest_repeat_degrees": 24.5, "k_mesh": [5, 1, 1], "crystals": ["NbSi₂ is indexed in P6222, with a = 4.783 Å, c = 6.579 Å, as DFT relaxed it. It started from the Crystallography Open Database's entry 1532204, which PET-MAD relaxed first."], "structure_relaxed_by_PET_MAD": {"cell_angstrom": [[4.783, 0.0, 0.0], [0.0, 24.855, 0.0], [0.0, 0.0, 31.595]], "elements": ["Nb", "Nb", "Nb", "Nb", "Nb", "Nb", "Si", "Si", "Si", "Si", "Si", "Si", "Si", "Si", "Si", "Si", "Si", "Si", "Nb", "Nb", "Nb", "Nb", "Nb", "Nb", "Si", "Si", "Si", "Si", "Si", "Si", "Si", "Si", "Si", "Si", "Si", "Si", "Nb", "Nb", "Nb", "Nb", "Nb", "Nb", "Si", "Si", "Si", "Si", "Si", "Si", "Si", "Si", "Si", "Si", "Si", "Si", "Nb", "Nb", "Nb", "Nb", "Nb", "Nb", "Si", "Si", "Si", "Si", "Si", "Si", "Si", "Si", "Si", "Si", "Si", "Si", "Nb", "Nb", "Nb", "Nb", "Nb", "Nb", "Si", "Si", "Si", "Si", "Si", "Si", "Si", "Si", "Si", "Si", "Si", "Si", "Nb", "Nb", "Nb", "Nb", "Nb", "Nb", "Si", "Si", "Si", "Si", "Si", "Si", "Si", "Si", "Si", "Si", "Si", "Si", "Ag", "Ag", "Ag", "Ag", "Ag", "Ag", "Ag", "Ag", "Ag", "Ag", "Ag", "Ag", "Ag", "Ag", "Ag", "Ag", "Ag", "Ag", "Ag", "Ag", "Ag", "Ag", "Ag", "Ag", "Ag", "Ag", "Ag", "Ag", "Ag", "Ag", "Ag", "Ag", "Ag", "Ag", "Ag", "Ag", "Ag", "Ag", "Ag", "Ag", "Ag", "Ag", "Ag", "Ag", "Ag", "Ag", "Ag", "Ag", "Ag", "Ag", "Ag", "Ag", "Ag", "Ag", "Ag", "Ag", "Ag", "Ag", "Ag", "Ag", "Ag", "Ag", "Ag", "Ag", "Ag", "Ag", "Ag", "Ag"], "positions_angstrom": [[1.197, 2.074, 5.577], [3.588, 6.216, 5.577], [1.197, 10.359, 5.577], [3.588, 14.501, 5.577], [1.197, 18.644, 5.577], [3.588, 22.786, 5.577], [3.56, 0.678, 5.501], [1.168, 4.82, 5.501], [3.56, 8.963, 5.501], [1.168, 13.105, 5.501], [3.56, 17.248, 5.501], [1.168, 21.39, 5.501], [3.618, 3.471, 5.5], [1.226, 7.613, 5.5], [3.618, 11.756, 5.5], [1.226, 15.898, 5.5], [3.618, 20.041, 5.5], [1.226, 24.183, 5.5], [3.588, 2.073, 7.74], [1.196, 6.215, 7.74], [3.588, 10.358, 7.74], [1.196, 14.5, 7.74], [3.588, 18.643, 7.74], [1.196, 22.786, 7.74], [1.266, 3.479, 7.698], [3.658, 7.622, 7.698], [1.266, 11.764, 7.698], [3.658, 15.907, 7.698], [1.266, 20.049, 7.698], [3.658, 24.192, 7.698], [1.125, 0.667, 7.698], [3.516, 4.809, 7.698], [1.125, 8.952, 7.698], [3.516, 13.094, 7.698], [1.125, 17.237, 7.698], [3.516, 21.379, 7.698], [2.392, 0.0, 9.91], [0.0, 4.143, 9.91], [2.392, 8.285, 9.91], [0.0, 12.428, 9.91], [2.392, 16.57, 9.91], [0.0, 20.713, 9.91], [0.0, 1.315, 9.91], [2.392, 5.458, 9.91], [0.0, 9.6, 9.91], [2.392, 13.743, 9.91], [0.0, 17.885, 9.91], [2.392, 22.028, 9.91], [2.392, 2.828, 9.91], [0.0, 6.97, 9.91], [2.392, 11.113, 9.91], [0.0, 15.255, 9.91], [2.392, 19.398, 9.91], [0.0, 23.54, 9.91], [1.194, 2.07, 12.103], [3.585, 6.214, 12.11], [1.197, 10.356, 12.117], [3.59, 14.498, 12.108], [1.198, 18.64, 12.102], [3.588, 22.783, 12.1], [3.64, 0.656, 12.104], [1.246, 4.799, 12.106], [3.641, 8.942, 12.11], [1.252, 13.082, 12.11], [3.642, 17.226, 12.106], [1.25, 21.367, 12.104], [3.533, 3.485, 12.103], [1.14, 7.628, 12.106], [3.535, 11.769, 12.106], [1.146, 15.912, 12.101], [3.536, 20.054, 12.101], [1.143, 24.197, 12.1], [3.588, 2.066, 14.287], [1.196, 6.208, 14.295], [3.594, 10.357, 14.301], [1.206, 14.504, 14.293], [3.597, 18.644, 14.287], [1.201, 22.782, 14.281], [1.247, 3.486, 14.299], [3.641, 7.636, 14.313], [1.262, 11.786, 14.318], [3.659, 15.922, 14.298], [1.256, 20.059, 14.293], [3.642, 24.196, 14.292], [1.148, 0.65, 14.29], [3.528, 4.787, 14.298], [1.149, 8.926, 14.316], [3.55, 13.076, 14.307], [1.159, 17.225, 14.296], [3.548, 21.368, 14.292], [2.401, -0.012, 16.428], [-0.006, 4.108, 16.427], [2.399, 8.271, 16.466], [0.01, 12.455, 16.461], [2.41, 16.601, 16.43], [0.007, 20.72, 16.436], [0.029, 1.303, 16.51], [2.426, 5.487, 16.544], [0.092, 9.725, 16.517], [2.5, 13.882, 16.497], [0.06, 17.922, 16.502], [2.409, 22.009, 16.489], [2.331, 2.763, 16.503], [4.68, 6.815, 16.499], [2.33, 11.011, 16.529], [4.765, 15.243, 16.537], [2.386, 19.422, 16.501], [4.78, 23.557, 16.49], [2.144, 12.536, 18.75], [4.668, 11.091, 19.023], [2.424, 9.662, 19.034], [1.83, 15.445, 18.986], [4.38, 14.017, 18.968], [1.537, 18.426, 18.786], [4.064, 16.944, 18.934], [1.288, 21.362, 19.002], [3.81, 19.855, 19.01], [1.042, 24.276, 18.989], [3.559, 22.816, 18.716], [5.564, 27.209, 18.833], [3.303, 25.774, 19.005], [5.276, 30.173, 18.99], [3.029, 28.697, 18.9], [4.952, 33.076, 18.71], [2.718, 31.61, 18.996], [3.779, 12.476, 21.329], [1.547, 11.023, 21.36], [4.104, 9.519, 21.347], [3.522, 15.388, 21.354], [1.276, 13.91, 21.328], [3.228, 18.318, 21.34], [0.976, 16.866, 21.304], [2.96, 21.264, 21.335], [5.511, 19.756, 21.333], [2.71, 24.144, 21.31], [5.203, 22.724, 21.345], [2.399, 27.114, 21.343], [4.944, 25.648, 21.356], [2.136, 30.016, 21.36], [4.668, 28.548, 21.3], [1.821, 32.947, 21.336], [4.373, 31.492, 21.343], [5.493, 12.383, 23.742], [3.242, 10.921, 23.742], [0.991, 9.458, 23.742], [5.211, 15.307, 23.742], [2.96, 13.845, 23.742], [4.93, 18.231, 23.742], [2.679, 16.769, 23.742], [4.649, 21.155, 23.742], [2.398, 19.693, 23.742], [4.367, 24.079, 23.742], [2.116, 22.617, 23.742], [4.086, 27.003, 23.742], [1.835, 25.541, 23.742], [3.804, 29.928, 23.742], [1.553, 28.466, 23.742], [3.523, 32.852, 23.742], [1.272, 31.39, 23.742], [2.304, 12.383, 26.095], [4.836, 10.921, 26.095], [2.585, 9.458, 26.095], [2.022, 15.307, 26.095], [4.555, 13.845, 26.095], [1.741, 18.231, 26.095], [4.273, 16.769, 26.095], [1.46, 21.155, 26.095], [3.992, 19.693, 26.095], [1.178, 24.079, 26.095], [3.711, 22.617, 26.095], [5.68, 27.003, 26.095], [3.429, 25.541, 26.095], [5.399, 29.928, 26.095], [3.148, 28.466, 26.095], [5.118, 32.852, 26.095], [2.866, 31.39, 26.095]]}, "structure_relaxed_by_DFT": {"cell_angstrom": [[4.783, 0.0, 0.0], [0.0, 24.855, 0.0], [0.0, 0.0, 31.595]], "elements": ["Nb", "Nb", "Nb", "Nb", "Nb", "Nb", "Si", "Si", "Si", "Si", "Si", "Si", "Si", "Si", "Si", "Si", "Si", "Si", "Nb", "Nb", "Nb", "Nb", "Nb", "Nb", "Si", "Si", "Si", "Si", "Si", "Si", "Si", "Si", "Si", "Si", "Si", "Si", "Nb", "Nb", "Nb", "Nb", "Nb", "Nb", "Si", "Si", "Si", "Si", "Si", "Si", "Si", "Si", "Si", "Si", "Si", "Si", "Nb", "Nb", "Nb", "Nb", "Nb", "Nb", "Si", "Si", "Si", "Si", "Si", "Si", "Si", "Si", "Si", "Si", "Si", "Si", "Nb", "Nb", "Nb", "Nb", "Nb", "Nb", "Si", "Si", "Si", "Si", "Si", "Si", "Si", "Si", "Si", "Si", "Si", "Si", "Nb", "Nb", "Nb", "Nb", "Nb", "Nb", "Si", "Si", "Si", "Si", "Si", "Si", "Si", "Si", "Si", "Si", "Si", "Si", "Ag", "Ag", "Ag", "Ag", "Ag", "Ag", "Ag", "Ag", "Ag", "Ag", "Ag", "Ag", "Ag", "Ag", "Ag", "Ag", "Ag", "Ag", "Ag", "Ag", "Ag", "Ag", "Ag", "Ag", "Ag", "Ag", "Ag", "Ag", "Ag", "Ag", "Ag", "Ag", "Ag", "Ag", "Ag", "Ag", "Ag", "Ag", "Ag", "Ag", "Ag", "Ag", "Ag", "Ag", "Ag", "Ag", "Ag", "Ag", "Ag", "Ag", "Ag", "Ag", "Ag", "Ag", "Ag", "Ag", "Ag", "Ag", "Ag", "Ag", "Ag", "Ag", "Ag", "Ag", "Ag", "Ag", "Ag", "Ag"], "positions_angstrom": [[1.197, 2.074, 5.577], [3.588, 6.216, 5.577], [1.197, 10.359, 5.577], [3.588, 14.501, 5.577], [1.197, 18.644, 5.577], [3.588, 22.786, 5.577], [3.56, 0.678, 5.501], [1.168, 4.82, 5.501], [3.56, 8.963, 5.501], [1.168, 13.105, 5.501], [3.56, 17.248, 5.501], [1.168, 21.39, 5.501], [3.618, 3.471, 5.5], [1.226, 7.613, 5.5], [3.618, 11.756, 5.5], [1.226, 15.898, 5.5], [3.618, 20.041, 5.5], [1.226, 24.183, 5.5], [3.588, 2.073, 7.74], [1.196, 6.215, 7.74], [3.588, 10.358, 7.74], [1.196, 14.5, 7.74], [3.588, 18.643, 7.74], [1.196, 22.786, 7.74], [1.266, 3.479, 7.698], [3.658, 7.622, 7.698], [1.266, 11.764, 7.698], [3.658, 15.907, 7.698], [1.266, 20.049, 7.698], [3.658, 24.192, 7.698], [1.125, 0.667, 7.698], [3.516, 4.809, 7.698], [1.125, 8.952, 7.698], [3.516, 13.094, 7.698], [1.125, 17.237, 7.698], [3.516, 21.379, 7.698], [2.392, 0.0, 9.91], [0.0, 4.143, 9.91], [2.392, 8.285, 9.91], [0.0, 12.428, 9.91], [2.392, 16.57, 9.91], [0.0, 20.713, 9.91], [0.0, 1.315, 9.91], [2.392, 5.458, 9.91], [0.0, 9.6, 9.91], [2.392, 13.743, 9.91], [0.0, 17.885, 9.91], [2.392, 22.028, 9.91], [2.392, 2.828, 9.91], [0.0, 6.97, 9.91], [2.392, 11.113, 9.91], [0.0, 15.255, 9.91], [2.392, 19.398, 9.91], [0.0, 23.54, 9.91], [1.191, 2.071, 12.097], [3.584, 6.214, 12.112], [1.196, 10.357, 12.121], [3.592, 14.5, 12.108], [1.199, 18.643, 12.096], [3.586, 22.784, 12.093], [3.634, 0.656, 12.102], [1.239, 4.801, 12.108], [3.633, 8.942, 12.115], [1.245, 13.088, 12.114], [3.639, 17.231, 12.106], [1.245, 21.371, 12.102], [3.536, 3.484, 12.107], [1.149, 7.626, 12.116], [3.543, 11.773, 12.114], [1.152, 15.914, 12.106], [3.54, 20.059, 12.102], [1.146, 24.198, 12.102], [3.591, 2.066, 14.294], [1.196, 6.208, 14.317], [3.588, 10.358, 14.32], [1.195, 14.505, 14.311], [3.585, 18.648, 14.293], [1.195, 22.784, 14.288], [1.248, 3.483, 14.29], [3.652, 7.636, 14.315], [1.271, 11.799, 14.319], [3.664, 15.938, 14.296], [1.251, 20.067, 14.288], [3.64, 24.198, 14.284], [1.136, 0.643, 14.287], [3.508, 4.774, 14.302], [1.123, 8.919, 14.319], [3.526, 13.083, 14.312], [1.145, 17.231, 14.287], [3.533, 21.371, 14.287], [2.39, -0.034, 16.412], [-0.032, 4.055, 16.413], [2.384, 8.25, 16.436], [0.016, 12.485, 16.436], [2.421, 16.654, 16.411], [-0.002, 20.737, 16.418], [0.001, 1.272, 16.524], [2.403, 5.477, 16.579], [0.113, 9.795, 16.552], [2.562, 14.006, 16.542], [0.076, 17.957, 16.512], [2.373, 21.974, 16.505], [2.287, 2.702, 16.518], [4.612, 6.702, 16.546], [2.307, 10.956, 16.56], [4.78, 15.264, 16.567], [2.397, 19.454, 16.515], [4.791, 23.59, 16.506], [2.156, 12.529, 18.641], [4.658, 11.097, 18.99], [2.409, 9.658, 18.994], [1.829, 15.427, 18.944], [4.373, 14.019, 18.939], [1.517, 18.435, 18.753], [4.064, 16.94, 18.89], [1.266, 21.382, 18.975], [3.801, 19.827, 18.971], [1.037, 24.251, 18.963], [3.55, 22.806, 18.654], [5.557, 27.187, 18.805], [3.282, 25.805, 18.965], [5.247, 30.188, 18.953], [2.988, 28.707, 18.838], [4.922, 33.078, 18.603], [2.694, 31.61, 18.964], [3.784, 12.477, 21.256], [1.558, 11.018, 21.283], [4.116, 9.503, 21.269], [3.534, 15.386, 21.278], [1.294, 13.89, 21.26], [3.24, 18.307, 21.285], [0.985, 16.861, 21.227], [2.973, 21.256, 21.254], [5.526, 19.749, 21.25], [2.725, 24.134, 21.219], [5.209, 22.718, 21.295], [2.392, 27.112, 21.279], [4.953, 25.635, 21.282], [2.137, 29.998, 21.288], [4.662, 28.538, 21.209], [1.815, 32.945, 21.258], [4.366, 31.49, 21.274], [5.492, 12.382, 23.63], [3.241, 10.92, 23.63], [0.99, 9.458, 23.63], [5.211, 15.306, 23.63], [2.96, 13.844, 23.63], [4.93, 18.23, 23.63], [2.679, 16.768, 23.63], [4.648, 21.154, 23.63], [2.397, 19.692, 23.63], [4.367, 24.079, 23.63], [2.116, 22.616, 23.63], [4.085, 27.003, 23.63], [1.834, 25.541, 23.63], [3.804, 29.927, 23.63], [1.553, 28.465, 23.63], [3.523, 32.851, 23.63], [1.272, 31.389, 23.63], [2.304, 12.382, 25.982], [4.836, 10.92, 25.982], [2.585, 9.458, 25.982], [2.022, 15.306, 25.982], [4.554, 13.844, 25.982], [1.741, 18.23, 25.982], [4.273, 16.768, 25.982], [1.459, 21.154, 25.982], [3.992, 19.692, 25.982], [1.178, 24.079, 25.982], [3.71, 22.616, 25.982], [5.68, 27.003, 25.982], [3.429, 25.541, 25.982], [5.399, 29.927, 25.982], [3.148, 28.465, 25.982], [5.117, 32.851, 25.982], [2.866, 31.389, 25.982]]}, "run_times": ["search of a film's placings with PET-MAD (176 atoms): 157 s on 16 vCPUs (AMD EPYC).", "r²SCAN+rVV10 relaxation of a slab, 5 runs (68 to 176 atoms): 51 to 1,218 s each on 16 vCPUs (AMD EPYC, Intel Xeon)."]}